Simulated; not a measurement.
{"formula": "Cu5Co19O32", "space_group": "Cm", "property": "electric field gradients and quadrupole couplings", "method": {"name": "r²SCAN+U (U = 3 eV on Cu and 2.3 eV on Co)", "program": "dft", "known_error": "In our tests on 74 crystals, none a known magnet or with a U, 83 quadrupole couplings lay typically 10% from the measured ones, but small ones can be far off, and in four salts with nearly degenerate d orbitals Fe's Mössbauer splittings were mostly 1.6 to 3 times too large."}, "notes": ["The gradients are for atoms at rest. Vzz is the tensor's principal value of largest size. A coupling is the size of eQVzz/h, for the isotope's tabulated quadrupole moment Q (Stone, IAEA, INDC(NDS)-0833, 2021). A site's number counts its element's sites in the structure's order.", "The remaining notes are on the crystal's structure and ground state.", "In our tests on ten oxides and oxychlorides of divalent Cu, the gap in r²SCAN with a U missed measured ones by 0.4 eV on average, and was from 1.0 too narrow to 0.4 too wide.", "r²SCAN+U can choose the wrong magnetic order, or give one to a crystal that really has none.", "Where Cu is beyond divalent, the gap and the moments can be false: r²SCAN with a U gave both to LaCuO₃, whose films are paramagnetic metals (Wang et al., arXiv:2504.07369, 2025).", "With a U, an order of the d orbitals can distort a crystal far more than it really does."], "caution": "Some of these results are doubtful; see the notes after them.", "structure": {"cell": {"a": 9.672, "b": 5.813, "c": 19.082, "beta": 103.13}, "sites": [["Cu", "2a", 0, 0, 0], ["Cu", "2a", 0.0615, 0, 0.188], ["Cu", "2a", 0.3283, 0, 0.9414], ["Cu", "2a", 0.5099, 0, 0.5022], ["Cu", "2a", 0.5723, 0, 0.6891], ["Co", "2a", 0.0419, 0, 0.5959], ["Co", "2a", 0.1654, 0, 0.4706], ["Co", "2a", 0.2637, 0, 0.7524], ["Co", "2a", 0.2869, 0, 0.3454], ["Co", "2a", 0.4085, 0, 0.2204], ["Co", "2a", 0.5323, 0, 0.0944], ["Co", "2a", 0.6643, 0, 0.9707], ["Co", "2a", 0.7537, 0, 0.2513], ["Co", "2a", 0.7955, 0, 0.8468], ["Co", "2a", 0.8201, 0, 0.4397], ["Co", "2a", 0.9181, 0, 0.7212], ["Co", "4b", 0.037, 0.2499, 0.3454], ["Co", "4b", 0.0455, 0.2495, 0.846], ["Co", "4b", 0.2824, 0.2496, 0.0954], ["Co", "4b", 0.2918, 0.25, 0.5959], ["O", "2a", 0.0918, 0, 0.2927], ["O", "2a", 0.0935, 0, 0.7902], ["O", "2a", 0.2313, 0, 0.1493], ["O", "2a", 0.2332, 0, 0.6481], ["O", "2a", 0.3378, 0, 0.0429], ["O", "2a", 0.3422, 0, 0.5419], ["O", "2a", 0.4823, 0, 0.3982], ["O", "2a", 0.4916, 0, 0.8988], ["O", "2a", 0.5837, 0, 0.2892], ["O", "2a", 0.601, 0, 0.7935], ["O", "2a", 0.7233, 0, 0.1472], ["O", "2a", 0.7414, 0, 0.65], ["O", "2a", 0.8369, 0, 0.0428], ["O", "2a", 0.8504, 0, 0.5438], ["O", "2a", 0.9902, 0, 0.4017], ["O", "2a", 0.9902, 0, 0.8986], ["O", "4b", 0.0988, 0.2876, 0.0329], ["O", "4b", 0.1065, 0.2133, 0.5341], ["O", "4b", 0.2207, 0.2162, 0.406], ["O", "4b", 0.2297, 0.2876, 0.9083], ["O", "4b", 0.3532, 0.2163, 0.2849], ["O", "4b", 0.3623, 0.2847, 0.7856], ["O", "4b", 0.4677, 0.2122, 0.1569], ["O", "4b", 0.4772, 0.287, 0.6578]], "relaxed_in": "r²SCAN+U (U = 3 eV on Cu and 2.3 eV on Co)", "starting_structure": "a guess, made by putting other elements into another crystal's structure, and relaxing or resizing it with learned potentials"}, "values": {"sites": {"Cu1": {"Vzz_1e21_V_per_m2": -20.6, "asymmetry": 0.4, "Vzz_axis": "at 65° to its shortest bond (to O)", "isotope": "63Cu", "quadrupole_coupling_size_MHz": 109, "highest_NQR_line_MHz": 56.1}, "Cu2": {"Vzz_1e21_V_per_m2": -21.9, "asymmetry": 0.19, "Vzz_axis": "at 65° to its shortest bond (to O)", "isotope": "63Cu", "quadrupole_coupling_size_MHz": 116, "highest_NQR_line_MHz": 58.5}, "Cu3": {"Vzz_1e21_V_per_m2": -20.5, "asymmetry": 0.36, "Vzz_axis": "at 64° to its shortest bond (to O)", "isotope": "63Cu", "quadrupole_coupling_size_MHz": 109, "highest_NQR_line_MHz": 55.8}, "Cu4": {"Vzz_1e21_V_per_m2": -22.0, "asymmetry": 0.03, "Vzz_axis": "at 65° to its shortest bond (to O)", "isotope": "63Cu", "quadrupole_coupling_size_MHz": 117, "highest_NQR_line_MHz": 58.5}, "Cu5": {"Vzz_1e21_V_per_m2": -21.9, "asymmetry": 0.14, "Vzz_axis": "at 65° to its shortest bond (to O)", "isotope": "63Cu", "quadrupole_coupling_size_MHz": 117, "highest_NQR_line_MHz": 58.5}, "Co1": {"Vzz_1e21_V_per_m2": -1.61, "asymmetry": 0.64, "isotope": "59Co", "quadrupole_coupling_size_MHz": 16.3, "highest_NQR_line_MHz": 3.35}, "Co2": {"Vzz_1e21_V_per_m2": 0.77, "asymmetry": 0.06, "isotope": "59Co", "quadrupole_coupling_size_MHz": 7.77, "highest_NQR_line_MHz": 1.67}, "Co3": {"Vzz_1e21_V_per_m2": 3.07, "asymmetry": 0.06, "isotope": "59Co", "quadrupole_coupling_size_MHz": 31.2, "highest_NQR_line_MHz": 6.67}, "Co4": {"Vzz_1e21_V_per_m2": 1.21, "asymmetry": 0.81, "isotope": "59Co", "quadrupole_coupling_size_MHz": 12.3, "highest_NQR_line_MHz": 2.46}, "Co5": {"Vzz_1e21_V_per_m2": 0.75, "asymmetry": 0.06, "isotope": "59Co", "quadrupole_coupling_size_MHz": 7.58, "highest_NQR_line_MHz": 1.62}, "Co6": {"Vzz_1e21_V_per_m2": 1.18, "asymmetry": 0.25, "isotope": "59Co", "quadrupole_coupling_size_MHz": 12.0, "highest_NQR_line_MHz": 2.56}, "Co7": {"Vzz_1e21_V_per_m2": 1.43, "asymmetry": 0.19, "isotope": "59Co", "quadrupole_coupling_size_MHz": 14.5, "highest_NQR_line_MHz": 3.09}, "Co8": {"Vzz_1e21_V_per_m2": 2.96, "asymmetry": 0.09, "isotope": "59Co", "quadrupole_coupling_size_MHz": 30.0, "highest_NQR_line_MHz": 6.43}, "Co9": {"Vzz_1e21_V_per_m2": -1.2, "asymmetry": 0.93, "isotope": "59Co", "quadrupole_coupling_size_MHz": 12.2, "highest_NQR_line_MHz": 2.37}, "Co10": {"Vzz_1e21_V_per_m2": 2.99, "asymmetry": 0.06, "isotope": "59Co", "quadrupole_coupling_size_MHz": 30.4, "highest_NQR_line_MHz": 6.5}, "Co11": {"Vzz_1e21_V_per_m2": 0.77, "asymmetry": 0.2, "isotope": "59Co", "quadrupole_coupling_size_MHz": 7.8, "highest_NQR_line_MHz": 1.66}, "Co12": {"Vzz_1e21_V_per_m2": -1.5, "asymmetry": 0.78, "isotope": "59Co", "quadrupole_coupling_size_MHz": 15.2, "highest_NQR_line_MHz": 3.04}, "Co13": {"Vzz_1e21_V_per_m2": -0.99, "asymmetry": 0.79, "isotope": "59Co", "quadrupole_coupling_size_MHz": 10.0, "highest_NQR_line_MHz": 2.01}, "Co14": {"Vzz_1e21_V_per_m2": -1.25, "asymmetry": 0.93, "isotope": "59Co", "quadrupole_coupling_size_MHz": 12.7, "highest_NQR_line_MHz": 2.46}, "Co15": {"Vzz_1e21_V_per_m2": -1.58, "asymmetry": 0.93, "isotope": "59Co", "quadrupole_coupling_size_MHz": 16.0, "highest_NQR_line_MHz": 3.12}, "O1": {"Vzz_1e21_V_per_m2": 1.34, "asymmetry": 0.78, "isotope": "17O", "quadrupole_coupling_size_MHz": 0.827, "highest_NQR_line_MHz": 0.227}, "O2": {"Vzz_1e21_V_per_m2": -0.59, "asymmetry": 0.58, "isotope": "17O", "quadrupole_coupling_size_MHz": 0.368, "highest_NQR_line_MHz": 0.104}, "O3": {"Vzz_1e21_V_per_m2": -1.15, "asymmetry": 0.74, "isotope": "17O", "quadrupole_coupling_size_MHz": 0.713, "highest_NQR_line_MHz": 0.197}, "O4": {"Vzz_1e21_V_per_m2": 0.77, "asymmetry": 0.22, "isotope": "17O", "quadrupole_coupling_size_MHz": 0.476, "highest_NQR_line_MHz": 0.141}, "O5": {"Vzz_1e21_V_per_m2": 1.12, "asymmetry": 0.94, "isotope": "17O", "quadrupole_coupling_size_MHz": 0.696, "highest_NQR_line_MHz": 0.186}, "O6": {"Vzz_1e21_V_per_m2": -1.15, "asymmetry": 0.84, "isotope": "17O", "quadrupole_coupling_size_MHz": 0.709, "highest_NQR_line_MHz": 0.192}, "O7": {"Vzz_1e21_V_per_m2": 1.37, "asymmetry": 0.75, "isotope": "17O", "quadrupole_coupling_size_MHz": 0.851, "highest_NQR_line_MHz": 0.235}, "O8": {"Vzz_1e21_V_per_m2": -1.37, "asymmetry": 0.97, "isotope": "17O", "quadrupole_coupling_size_MHz": 0.848, "highest_NQR_line_MHz": 0.225}, "O9": {"Vzz_1e21_V_per_m2": -0.68, "asymmetry": 0.44, "isotope": "17O", "quadrupole_coupling_size_MHz": 0.422, "highest_NQR_line_MHz": 0.122}, "O10": {"Vzz_1e21_V_per_m2": -1.36, "asymmetry": 0.98, "isotope": "17O", "quadrupole_coupling_size_MHz": 0.84, "highest_NQR_line_MHz": 0.223}, "O11": {"Vzz_1e21_V_per_m2": -0.66, "asymmetry": 0.89, "isotope": "17O", "quadrupole_coupling_size_MHz": 0.407, "highest_NQR_line_MHz": 0.109}, "O12": {"Vzz_1e21_V_per_m2": -1.15, "asymmetry": 0.83, "isotope": "17O", "quadrupole_coupling_size_MHz": 0.711, "highest_NQR_line_MHz": 0.193}, "O13": {"Vzz_1e21_V_per_m2": -1.26, "asymmetry": 0.98, "isotope": "17O", "quadrupole_coupling_size_MHz": 0.779, "highest_NQR_line_MHz": 0.207}, "O14": {"Vzz_1e21_V_per_m2": 0.77, "asymmetry": 0.22, "isotope": "17O", "quadrupole_coupling_size_MHz": 0.475, "highest_NQR_line_MHz": 0.141}, "O15": {"Vzz_1e21_V_per_m2": -0.64, "asymmetry": 0.4, "isotope": "17O", "quadrupole_coupling_size_MHz": 0.399, "highest_NQR_line_MHz": 0.116}, "O16": {"Vzz_1e21_V_per_m2": 1.2, "asymmetry": 0.46, "isotope": "17O", "quadrupole_coupling_size_MHz": 0.745, "highest_NQR_line_MHz": 0.215}, "O17": {"Vzz_1e21_V_per_m2": 1.44, "asymmetry": 0.9, "isotope": "17O", "quadrupole_coupling_size_MHz": 0.894, "highest_NQR_line_MHz": 0.24}, "O18": {"Vzz_1e21_V_per_m2": 1.67, "asymmetry": 0.57, "isotope": "17O", "quadrupole_coupling_size_MHz": 1.03, "highest_NQR_line_MHz": 0.293}, "O19": {"Vzz_1e21_V_per_m2": 0.58, "asymmetry": 0.74, "isotope": "17O", "quadrupole_coupling_size_MHz": 0.356, "highest_NQR_line_MHz": 0.098}, "O20": {"Vzz_1e21_V_per_m2": -1.51, "asymmetry": 0.92, "isotope": "17O", "quadrupole_coupling_size_MHz": 0.936, "highest_NQR_line_MHz": 0.251}, "O21": {"Vzz_1e21_V_per_m2": 0.56, "asymmetry": 0.79, "isotope": "17O", "quadrupole_coupling_size_MHz": 0.346, "highest_NQR_line_MHz": 0.095}, "O22": {"Vzz_1e21_V_per_m2": -0.57, "asymmetry": 0.78, "isotope": "17O", "quadrupole_coupling_size_MHz": 0.355, "highest_NQR_line_MHz": 0.097}, "O23": {"Vzz_1e21_V_per_m2": 1.73, "asymmetry": 0.72, "isotope": "17O", "quadrupole_coupling_size_MHz": 1.07, "highest_NQR_line_MHz": 0.297}, "O24": {"Vzz_1e21_V_per_m2": 1.72, "asymmetry": 0.57, "isotope": "17O", "quadrupole_coupling_size_MHz": 1.06, "highest_NQR_line_MHz": 0.302}}}, "ground_state": {"method": "r²SCAN+U", "program": "dft", "energy_above_hull_meV_per_atom": 5, "magnetic_order": "antiferromagnetic"}, "notes_on_the_results": {"notes": ["By Löwdin's projections, Cu2's d orbitals hold 9.27 electrons, and dxy + dx²−y² − (dxz + dyz)/2 − dz² is −0.64, with z along the axis of Vzz; Cu4's d orbitals hold 9.27 electrons, and dxy + dx²−y² − (dxz + dyz)/2 − dz² is −0.65, with z along the axis of Vzz; Cu5's d orbitals hold 9.27 electrons, and dxy + dx²−y² − (dxz + dyz)/2 − dz² is −0.64, with z along the axis of Vzz. These counts move charge from anions to cations, so they compare only between sites with like neighbours, and to about 0.03 electron. A positive imbalance makes Vzz more positive, but uneven p orbitals, which aren't counted, often outweigh it.", "The gradients are those of the magnetic state, whose order, uneven filling of the orbitals or slight distortion can give a site a gradient or an asymmetry that the structure's symmetry forbids. Where it makes a site's atoms differ, the largest is given. Vzz runs from −0.99 to +0.87 at Co13, from −1.25 to +0.82 at Co14, from −1.58 to −0.91 at Co15, from −1.13 to +1.44 at O17, from −1.04 to +1.67 at O18, from +0.47 to +0.58 at O19, from −1.51 to −1.20 at O20, from +0.44 to +0.56 at O21, from −0.57 to −0.47 at O22, from −1.20 to +1.73 at O23 and from −1.05 to +1.72 at O24. An NQR line leaves out the hyperfine field of that order, which would split it.", "Where the asymmetry is near 1, Vzz's sign and axis say little.", "The remaining notes are on the crystal's structure and ground state.", "The crystal's relaxation began in space group R3m with 56 atoms in the primitive cell, and didn't keep that symmetry.", "The electrons with a U may settle in several states, and this is the lowest that a search found in this cell."]}, "run_times": {"this_property": ["r²SCAN+U single point with electric field gradients (112 atoms, 56 k-points, spin-polarised): 62 min on 32 vCPUs (Intel Xeon).", "r²SCAN+U single point (112 atoms, 56 k-points, spin-polarised): 75 min on 32 vCPUs (Intel Xeon).", "Together these used 73 vCPU-hours."]}}